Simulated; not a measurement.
{"formula": "HgOsCl6", "space_group": "C2/c", "property": "refractive index and optical absorption", "method": {"name": "r²SCAN+rVV10 by independent particles, moved to HSE06's gap, without excitons, local fields, phonons or spin–orbit coupling", "program": "dft", "known_error": "We have no test on magnets, and in our tests on 54 other crystals with direct gaps over 1.2 eV, it missed the refractive index measured below the gap by 3% on average."}, "notes": ["Spin–orbit coupling, which is left out, may change the gap and this spectrum.", "The onsets share the error of HSE06's gap. In our one test on a magnet of a 4d or 5d metal HSE06's gap was about 2 eV wider than the measured one, and in 44 magnetic insulators of 3d metals it missed by 0.7 eV on average.", "The remaining notes are on the crystal's structure and ground state.", "Without a U, the gap in r²SCAN+rVV10 of a compound with moments on an open d shell can be several times too narrow.", "With spin–orbit coupling a gap in r²SCAN+rVV10 is usually too narrow, so it needn't be nearer the real one than the gap without.", "The magnetic orders were compared without spin–orbit coupling, which is strong on Os, and can change which is lowest.", "r²SCAN+rVV10 can choose the wrong magnetic order, or give one to a crystal that really has none."], "caution": "Some of these results are doubtful; see the notes after them.", "structure": {"cell": {"a": 10.838, "b": 6.03, "c": 13.5, "beta": 109.2}, "sites": [["Hg", "4e", 0, 0.5903, 0.25], ["Os", "4c", 0.25, 0.25, 0], ["Cl", "8f", 0.1485, 0.4097, 0.1058], ["Cl", "8f", 0.0514, 0.0952, 0.8961], ["Cl", "8f", 0.2015, 0.56, 0.8892]], "relaxed_in": "r²SCAN+rVV10", "starting_structure": "a calculated one from the Alexandria database"}, "values": {"refractive_index_at_long_wavelengths": 2.19, "electronic_permittivity": 4.78, "refractive_index_at_589_nm": 2.37, "refractive_index_at_589_nm_by_polarisation": {"along b": 2.14, "at 18° from a": 2.37, "at 38° from c": 2.57}, "birefringence_at_long_wavelengths": 0.273, "birefringence_at_589_nm": 0.433, "abbe_number": null, "onset_of_direct_absorption_at_1_per_μm_eV": 1.89, "onset_above_band_gap_eV": 0.04, "onset_of_direct_absorption_at_10_per_μm_eV": 2.52, "direct_absorption_at_589_nm_per_μm": 0.92, "efficiency_of_an_ideal_solar_cell_0.5_μm_thick_by_direct_absorption_percent": 18.4}, "ground_state": {"method": "r²SCAN+rVV10", "program": "dft", "energy_above_hull_meV_per_atom": 21, "magnetic_order": "antiferromagnetic"}, "notes_on_the_results": {"notes": ["Every transition is moved up by 1.04 eV, which makes the least direct gap 1.86 eV, as in HSE06. That is also its band gap.", "The transition across r²SCAN+rVV10's least direct gap is forbidden or nearly so: its Kane energy 2|p|²/m is under 0.01 eV. The first transition at that point whose mean Kane energy is 1 eV or more lies 1.51 eV higher.", "Some polarisation reaches 1 per μm at 1.86 eV, and at 2.42 eV all of them do, a spread of 0.55 eV. The first polarisation lies along b and the last along b, 0° apart. In between, the strongest absorption falls back to 1.2 per μm, at 2.30 eV.", "Up to 9 eV, the mean ε₂, smoothed by 0.1 eV, has peaks of 1.5 at 2.6 eV, 6.2 at 3.8 eV, 3.4 at 6.0 eV and 4.1 at 7.8 eV.", "Light of 589 nm lies above the direct gap, so the index there is the real part of a complex one, which we haven't tested and which can change fast with the wavelength. The mean index rises by 0.1812 from 656 to 486 nm, for an Abbe number of 7.6, which doesn't count, since the crystal absorbs at or near those wavelengths.", "Sunlight (AM1.5G) offers 18.1 mA/cm² above the band gap of 1.86 eV, of which a film 500 nm thick on a mirror, with no reflection at its front, absorbs 12.9. With only the radiative loss of a perfect absorber with that gap, a film's efficiency would be 18.4%. That is as uncertain as the absorption near the edge.", "The shift exceeds the gap that it corrects, so the strength of the absorption near the edge is uncertain. Where that absorption is strong, the index is uncertain too, even at long wavelengths. In a magnet one shift for all transitions is crude, and those within an ion's own shell, which colour many such crystals, are missing. Local fields would lower the index and the absorption most for light polarised perpendicular to its chains. If p, d or f levels of Hg and Os form a band edge, spin–orbit coupling mixes them, which can brighten a weak or forbidden transition, though not one that parity forbids, and can shrink the spread between polarisations.", "The remaining notes are on the crystal's structure and ground state.", "The crystal's relaxation moved far from the starting structure.", "The ground state's band edges weren't searched for again with spin–orbit coupling, so its gap with that may be too wide.", "By the formula's charges, its Os has four 5d electrons, and in an octahedron spin–orbit coupling usually leaves such an ion with no moment (J = 0). So the real crystal may well have no moments on Os, and no order of them. In our tests K₂OsBr₆ and Ba₂YIrO₆ kept their moments even with the coupling, though both are really non-magnetic (Warzanowski et al., doi:10.1103/PhysRevB.108.125120, 2023; and Hammerath et al., arXiv:1707.06027, 2017)."]}, "run_times": {"this_property": ["HSE06 single point with band energies (32 atoms, 12 k-points, bands at 9 k-points, spin-polarised): 69 s on 32 vCPUs (AMD EPYC).", "r²SCAN+rVV10 single point with independent-particle optics (32 atoms, 50 k-points, 326 bands, k·p interpolation between the k-points, spin-polarised): 3.7 min on 16 vCPUs (AMD EPYC).", "r²SCAN+rVV10 single point with independent-particle optics (32 atoms, 50 k-points, 1 k-point for the optics, 68 empty bands, spin-polarised): 52 s on 16 vCPUs (AMD EPYC).", "Together these used 1.8 vCPU-hours."]}}